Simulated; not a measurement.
{"formula": "Mg2Pt5CuB2", "space_group": "P4/mbm", "property": "electric field gradients and quadrupole couplings", "method": {"name": "r²SCAN", "program": "dft", "known_error": "These runs use's own PAW data, which differ from the ground state's."}, "notes": ["The gradients are for atoms at rest. Vzz is the tensor's principal value of largest size. A coupling is the size of eQVzz/h, for the isotope's tabulated quadrupole moment Q (Stone, IAEA, INDC(NDS)-0833, 2021). A site's number counts its element's sites in the structure's order.", "Spin–orbit coupling is left out, which can move the gradients at and beside Pt. In our tests it moved some heavy elements' by next to nothing, and Bi's in Bi₂Se₃ by over half."], "caution": "Some of these results are doubtful; see the notes after them.", "structure": {"cell": {"a": 9.127, "c": 3.194}, "sites": [["Mg", "4g", 0.1747, 0.6747, 0], ["Pt", "2c", 0, 0.5, 0.5], ["Pt", "8j", 0.0732, 0.212, 0.5], ["Cu", "2a", 0, 0, 0], ["B", "4g", 0.3708, 0.8708, 0]], "relaxed_in": "r²SCAN", "starting_structure": "a calculated one from the Alexandria database"}, "values": {"sites": {"Mg": {"Vzz_1e21_V_per_m2": 0.6, "asymmetry": 0.55, "isotope": "25Mg", "quadrupole_coupling_size_MHz": 2.9, "highest_NQR_line_MHz": 0.827}, "Pt1": {"Vzz_1e21_V_per_m2": -16.0, "asymmetry": 0.01, "Vzz_axis": "at right angles to c"}, "Pt2": {"Vzz_1e21_V_per_m2": -11.8, "asymmetry": 0.15, "Vzz_axis": "at right angles to c"}, "Cu": {"Vzz_1e21_V_per_m2": -0.43, "asymmetry": 0.0, "isotope": "63Cu", "quadrupole_coupling_size_MHz": 2.27, "highest_NQR_line_MHz": 1.13}, "B": {"Vzz_1e21_V_per_m2": -0.55, "asymmetry": 0.73, "isotope": "11B", "quadrupole_coupling_size_MHz": 0.539, "highest_NQR_line_MHz": 0.292}}}, "ground_state": {"method": "r²SCAN", "program": "dft", "energy_above_hull_meV_per_atom": 22, "magnetic_order": "none"}, "notes_on_the_results": {"notes": ["At Pt2, a coarser mesh of k-points changes the gradient by 5%.", "By Löwdin's projections in the DFT code, Pt1's d orbitals hold 8.98 electrons, and dxy + dx²−y² − (dxz + dyz)/2 − dz² is +0.19, with z along the axis of Vzz; Pt2's d orbitals hold 9.05 electrons, and dxy + dx²−y² − (dxz + dyz)/2 − dz² is +0.13, with z along the axis of Vzz. These counts move charge from anions to cations, so they compare only between sites with like neighbours, and to about 0.03 electron. A positive imbalance makes Vzz more positive, but uneven p orbitals, which aren't counted, often outweigh it.", "The gradient at Pt1 and Pt2 is what is left of large parts that cancel.", "At Mg, Cu and B, a coarser mesh of k-points may change the gradient by up to a quarter, or by 0.04 × 10²¹ V/m² where it is small.", "We haven't compared a gradient at Pt1 and Pt2 with measurement, so the known error doesn't cover it."]}, "run_times": {"this_property": ["r²SCAN single point with electric field gradients (20 atoms, 700 k-points): 2.3 min on 4 vCPUs (Intel Xeon).", "r²SCAN single point with electric field gradients on a coarser k-mesh as a check (20 atoms, 324 k-points): 73 s on 4 vCPUs (Intel Xeon).", "r²SCAN single point (20 atoms, 324 k-points): 29 s on 16 vCPUs (Intel Xeon).", "Together these used 22 vCPU-minutes."]}}